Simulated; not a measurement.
{"formula": "Rh2PdZn3", "space_group": "Cmmm", "property": "orbital make-up of the electronic states", "method": {"name": "r²SCAN, with Löwdin's projections of the states", "program": "our DFT code", "known_error": "In our tests on 61 crystals, our DFT code and VASP agreed within 0.05 eV on a centre and 1 point on a share nine times in ten, but another choice of orbitals often changes a share by 10 to 60% of itself, and typically moves a centre by 0.1 eV, or by 0.3 for an early metal's d and 0.7 for a metal's p."}, "notes": ["Our DFT code projects the states on free atoms' orbitals, made orthogonal by Löwdin's method, and our own script averages over energy, so counts and shares are approximate.", "A shell's centre is the mean energy of the middle 80% of its filled states, over all its element's atoms, and its marks are the means around their 10% and 90% points. Its count includes its share of the bonds, so a formally empty shell has one too.", "In our tests against measurement (in arXiv:1505.05245 and arXiv:2007.11150), r²SCAN put the d states of Zn and Cd 1.6 to 3.2 eV too high.", "Energies are from the Fermi level, and states are counted down to −12 eV, or −17 for Zn 3d. A shell may have gaps between its marks, so its centre is a mean and needn't be a level. Weight in a distant band can pull a mark far out, and the centre too.", "Densities of states are of both spins, and are converged to about 5%, except beside narrow peaks and in dips. Those at the Fermi level are averaged over about 0.1 eV, so beside a steep edge they take in its tail.", "The rest of the states lies in shells that aren't named, such as most elements' outer s, or in no orbital, as between the atoms. Most metals' empty p shells aren't projected on, so their neighbours' counts and shares take in part of that weight."], "values": {"filled_shells": {"Rh 4d": {"electrons_per_atom": 8.8, "centre_eV": -1.92, "lower_mark_eV": -4.7, "upper_mark_eV": -0.5}, "Pd 4d": {"electrons_per_atom": 9.5, "centre_eV": -2.98, "lower_mark_eV": -5.3, "upper_mark_eV": -1.3}, "Zn 3d": {"electrons_per_atom": 10.0, "centre_eV": -6.85, "lower_mark_eV": -7.2, "upper_mark_eV": -5.9}}, "states_at_the_fermi_level_per_eV_per_atom": 0.38, "mean_states_per_eV_per_atom_in_ranges_from_the_fermi_level": {"−1.5 to 0 eV": 1.11, "−0.3 to 0 eV": 0.45, "0 to 0.3 eV": 0.32, "0 to 1.5 eV": 0.23}, "shares_at_the_fermi_level_percent": {"Rh 4d": 62, "Pd 4d": 10, "Zn 3d": 2, "the rest": 26}, "states_at_the_fermi_level_per_eV_per_atom_of_its_element": {"Rh 4d": 0.71, "Pd 4d": 0.23, "Zn 3d": 0.015}}, "structure": {"cell": {"a": 4.22, "b": 12.66, "c": 3.024}, "sites": [["Rh", "4i", 0, 0.3349, 0], ["Pd", "2a", 0, 0, 0], ["Zn", "2c", 0.5, 0, 0.5], ["Zn", "4j", 0, 0.1694, 0.5]], "relaxed_in": "r²SCAN", "starting_structure": "a calculated one from the Alexandria database"}, "ground_state": {"method": "r²SCAN", "program": "our DFT code", "energy_above_hull_meV_per_atom": 1, "magnetic_order": "none"}, "notes_on_the_results": {"notes": ["Within 1.5 eV of the Fermi level the density of states, per eV and atom and averaged over about 0.1 eV, is highest (1.43) at −0.95 eV. Within 1.5 eV of the Fermi level it is lowest (0.13) at +0.80 eV."]}, "run_times": {"this_property": ["Our DFT code, r²SCAN single point with density of states (6 atoms, 972 k-points, 5,632-point k-mesh for the density of states): 20 s on 16 vCPUs (AMD EPYC)."]}}